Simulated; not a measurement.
{"formula": "C14H8N4S6", "space_group": "P-1", "property": "refractive index and optical absorption", "method": {"name": "r²SCAN+rVV10 by independent particles, moved to HSE06's gap, without excitons, local fields, phonons or spin–orbit coupling", "program": "dft", "known_error": "In our tests on three crystals of molecules or rare-gas atoms the refractive index was 6 to 9% too high, partly because their relaxed cells are denser than the measured ones."}, "notes": ["The onsets rest on HSE06's gap, which is too narrow in such crystals, and leave out excitons, which lower a real edge and so take back much of that error, or reverse it. In our two tests, that gap lay 0.3 and 0.4 eV above the measured edge of absorption.", "Coordinates of k are in the reciprocal axes of the conventional cell."], "caution": "Some of these results are doubtful; see the notes after them.", "values": {"refractive_index_at_long_wavelengths": 2.01, "electronic_permittivity": 4.03, "refractive_index_at_589_nm": 2.04, "refractive_index_at_589_nm_by_polarisation": {"at 38° from b": 1.72, "at 56° from a": 2.04, "at 33° from c": 2.3}, "birefringence_at_long_wavelengths": 0.475, "birefringence_at_589_nm": 0.58, "abbe_number": null, "onset_of_direct_absorption_at_1_per_μm_eV": 1.28, "onset_above_band_gap_eV": 0.03, "onset_of_direct_absorption_at_10_per_μm_eV": 3.32, "direct_absorption_at_589_nm_per_μm": 0.14, "efficiency_of_an_ideal_solar_cell_0.5_μm_thick_by_direct_absorption_percent": 23.0}, "structure": {"cell": {"a": 7.166, "b": 8.2, "c": 15.253, "alpha": 82.57, "beta": 77.01, "gamma": 73.09}, "sites": [["C", "2i", 0.0134, 0.2493, 0.0071], ["C", "2i", 0.0167, 0.9378, 0.2124], ["C", "2i", 0.0453, 0.8544, 0.1334], ["C", "2i", 0.0955, 0.2708, 0.0749], ["C", "2i", 0.1577, 0.3708, 0.2179], ["C", "2i", 0.1383, 0.4286, 0.6597], ["C", "2i", 0.1775, 0.6402, 0.5307], ["C", "2i", 0.2224, 0.7446, 0.0976], ["C", "2i", 0.2472, 0.561, 0.6124], ["C", "2i", 0.3179, 0.0568, 0.3905], ["C", "2i", 0.3293, 0.2533, 0.1856], ["C", "2i", 0.3698, 0.1586, 0.4473], ["C", "2i", 0.3888, 0.701, 0.1388], ["C", "2i", 0.4854, 0.0048, 0.309], ["H", "2i", 0.1555, 0.331, 0.6141], ["H", "2i", 0.1794, 0.1285, 0.3693], ["H", "2i", 0.2017, 0.3669, 0.7184], ["H", "2i", 0.2296, 0.6617, 0.6566], ["H", "2i", 0.2904, 0.9419, 0.43], ["H", "2i", 0.4066, 0.4981, 0.5946], ["H", "2i", 0.3748, 0.0602, 0.6691], ["H", "2i", 0.4498, 0.9192, 0.2702], ["N", "2i", 0.0099, 0.9914, 0.723], ["N", "2i", 0.1167, 0.7036, 0.467], ["N", "2i", 0.4203, 0.2372, 0.4905], ["N", "2i", 0.4767, 0.3363, 0.8254], ["S", "2i", 0.0358, 0.5889, 0.8411], ["S", "2i", 0.1296, 0.491, 0.3084], ["S", "2i", 0.1518, 0.1121, 0.9214], ["S", "2i", 0.2365, 0.6503, 0], ["S", "2i", 0.3406, 0.1652, 0.0845], ["S", "2i", 0.4604, 0.8142, 0.7658]], "relaxed_in": "r²SCAN+rVV10", "starting_structure": "a measured one from the Crystallography Open Database"}, "ground_state": {"method": "r²SCAN+rVV10", "program": "dft", "energy_above_hull_meV_per_atom": 364, "magnetic_order": "none"}, "notes_on_the_results": {"notes": ["Every transition is moved up by 0.66 eV, which makes the least direct gap 1.28 eV, as in HSE06. The band gap in HSE06 is 1.26 eV, and without phonons nothing is absorbed between the two.", "The transition across r²SCAN+rVV10's least direct gap, at the zone-boundary point k = (0, 0, 0.5), is weak: its Kane energy 2|p|²/m is 0.03 eV, as a mean over polarisations. The first transition at that point whose mean Kane energy is 1 eV or more lies 2.35 eV higher.", "Some polarisation reaches 1 per μm at 1.28 eV, and each has done so by 2.33 eV. But they don't all reach it at once until 3.25 eV.", "Up to 8 eV, the mean ε₂, smoothed by 0.1 eV, has 5 peaks, of which the lowest in energy and the most prominent are 0.69 at 1.7 eV, 2.2 at 5.0 eV, 1.9 at 6.3 eV and 2.5 at 7.1 eV.", "Light of 589 nm lies above the direct gap, so the index there is the real part of a complex one, which we haven't tested and which can change fast with the wavelength. The mean index rises by 0.2902 from 656 to 486 nm, for an Abbe number of 3.6, which doesn't count, since the crystal absorbs at or near those wavelengths.", "Sunlight (AM1.5G) offers 37.3 mA/cm² above the band gap of 1.26 eV, of which a film 500 nm thick on a mirror, with no reflection at its front, absorbs 26.3. With only the radiative loss of a perfect absorber with that gap, a film's efficiency would be 23.0%. That is as uncertain as the absorption near the edge.", "The shift exceeds the gap that it corrects, so the strength of the absorption near the edge is uncertain. Local fields, which are strong in a molecule or a molecular ion, would lower the index most along its bonds, and can halve the birefringence.", "The remaining notes are on the crystal's structure and ground state.", "Its volume ends 6% smaller than in the measured structure from which it began. The calculation leaves out thermal and zero-point expansion.", "In our tests on crystals of molecules, so narrow a gap in r²SCAN+rVV10 was typically 25 to 40% narrower than HSE06's, which may itself be too narrow."]}, "run_times": {"this_property": ["HSE06 single point with band energies (64 atoms, 12 k-points, bands at 6 k-points): 39 s on 32 vCPUs (AMD EPYC).", "r²SCAN+rVV10 single point with independent-particle optics (64 atoms, 40 k-points, 302 bands, k·p interpolation between the k-points): 2.2 min on 16 vCPUs (AMD EPYC).", "r²SCAN+rVV10 single point with independent-particle optics (64 atoms, 40 k-points, 1 k-point for the optics, 80 empty bands): 31 s on 16 vCPUs (AMD EPYC).", "Together these used 65 vCPU-minutes."]}}